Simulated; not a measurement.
{"formula": "AgCuP2O6", "space_group": "C2/c", "property": "relaxed structure and formation energy", "method": {"name": "r²SCAN", "program": "dft", "known_error": "On oxides and halides in our tests, it missed measured formation enthalpies by 0.07 eV per atom and volumes by 1% on average. Its competing phases and elements may have used any of our builds. Put on one zero, their energies agreed within 0.13 meV per atom in nine of ten, but about one magnetic run in fifty ended in another state."}, "notes": ["The hull is built from a list of measured and predicted phases of these elements, in the same method. Most of those were relaxed by a learned potential and then loosely by DFT, which in a few left the potential's cell as it was.", "In our tests the cohesive energies of 22 transition metals missed by 0.4 eV per atom on average, and a compound carries its elements' errors in proportion.", "A label such as O1 counts that element's sites, in the structure's order.", "The formation energy is relative to fcc Ag, fcc Cu, black P (measured enthalpies usually start from red P or else from white P, which lies higher) and O₂ molecules.", "Our list of phases has no other structure of this formula, so none was compared.", "r²SCAN binds monovalent Cu in oxides too weakly against divalent Cu and the metal, by about 0.1 eV for each Cu atom in our test against measurement. So it makes Cu₂O unstable against CuO and Cu, though the real one is stable.", "r²SCAN puts Cu's and Ag's filled d levels too high, so such a compound's gap is typically 0.8 to 1.5 eV too narrow, and can close."], "caution": "Some of these results are doubtful; see the notes after them.", "values": {"formation_energy_eV_per_atom": -1.693, "energy_above_hull_meV_per_atom": 83, "cohesive_energy_eV_per_atom": 4.75, "band_gap_eV": 1.9, "gap_is_direct": false, "least_direct_gap_eV": 1.96, "density_g_per_cm3": 4.22, "volume_Å3_per_atom": 12.97, "magnetic_order": "none", "dimensions_of_bonding": 3, "is_polar": false, "nearest_neighbours_Å": {"P–O": 1.49, "Cu–O": 1.88, "Ag–O": 2.3}, "neighbours": {"Ag": "6 O (2 at 2.30, 2 at 2.67 and 2 at 2.71 Å, the nearest two 168° apart) and 2 Cu at 2.96 Å [AgO₆ octahedron, uneven bonds, angles 74 to 104°]", "Cu": "4 O (2 at 1.88 and 2 at 2.61 Å, the nearest two 164° apart) and 2 Ag at 2.96 Å [CuO₄, with angles of 78, 82, 110 and 164°; 2 more O at 3.10 Å]", "P": "4 O (2 at 1.49, 1 at 1.60 and 1 at 1.61 Å)", "O1": "1 P at 1.49 Å, 1 Cu at 1.88 Å (P–O–Cu 129°) and 1 Ag at 2.67 Å", "O2": "1 P at 1.49 Å, 2 Ag at 2.30 and 2.71 Å and 1 Cu at 2.61 Å", "O3": "2 P at 1.60 and 1.61 Å (131° apart)"}, "shortest_distances_of_other_pairs_Å": {"Ag–Ag": 3.37}, "lowest_mixture_of_other_formulas": [{"formula": "CuP2O6", "space_group": "C2/c", "share_of_atoms": 0.9, "formation_energy_eV_per_atom": -1.973, "structure_is_from": "the Materials Project"}, {"formula": "Ag", "share_of_atoms": 0.1}], "energy_above_that_mixture_meV_per_atom": 83}, "structure": {"cell": {"a": 10.703, "b": 10.682, "c": 4.721, "beta": 106.02}, "sites": [["Ag", "4e", 0, 0.1127, 0.25], ["Cu", "4e", 0, 0.7195, 0.25], ["P", "8f", 0.2093, 0.4187, 0.2155], ["O", "8f", 0.1307, 0.3043, 0.1038], ["O", "8f", 0.1465, 0.0898, 0.7051], ["O", "8f", 0.16, 0.4675, 0.4871]], "relaxed_in": "r²SCAN", "before_relaxation": {"source": "a calculated one from the Alexandria database", "space_group": "C2/c", "cell": {"a": 11.988, "b": 11.25, "c": 4.722, "beta": 111.11}, "sites": [["Ag", "4e", 0, 0.1358, 0.25], ["Cu", "4e", 0, 0.695, 0.25], ["P", "8f", 0.2177, 0.4205, 0.2262], ["O", "8f", 0.139, 0.3147, 0.0904], ["O", "8f", 0.1501, 0.0953, 0.6733], ["O", "8f", 0.1754, 0.4669, 0.4952]]}}, "notes_on_the_results": {"notes": ["DFT reaches this structure both by itself and after a learned potential has taken the relaxation's first steps. No distortion of lower symmetry was looked for, except any that an order of spins or orbitals brings, so the crystal may be unstable against one.", "In a separate calculation of its elastic constants at 0 K, a strain lowered the structure's energy, so it came out mechanically unstable. These values are for it undistorted.", "Through its 6 O, Ag shares edges with 2 Ag and 3 Cu, and corners with 6 P. Through its 4 O, Cu shares edges with 3 Ag, and corners with 4 P. Through its 4 O, P shares corners with 3 Ag, 2 Cu and 2 P (P–O–P 131°).", "No moments survive from a start with parallel spins.", "The band gap is indirect, from the zone-boundary point k = (1, 0, −0.5) to Γ. The least direct gap lies at Γ. Here k is in the reciprocal axes of the conventional cell."]}, "run_times": {"relaxation_and_ground_state": ["The learned potential PET-MAD, first guess at the structure, which DFT may not use (20 atoms): 27 s on 4 vCPUs (AMD EPYC).", "r²SCAN single point, 2 runs (20 atoms, 36 k-points, spin-polarised): 16 to 18 s each on 4 vCPUs (AMD EPYC).", "r²SCAN single point (20 atoms, 150 k-points): 12 s on 16 vCPUs (AMD EPYC).", "r²SCAN relaxation, 3 runs (20 atoms): from 7 s (24 k-points, 2 steps) to 13 s (36 k-points, 10 steps) on 16 vCPUs (AMD EPYC), summing to 31 s.", "r²SCAN single point with band energies (20 atoms, 36 k-points, bands at 94 k-points): 13 s on 16 vCPUs (AMD EPYC).", "r²SCAN single point with band energies, 2 runs (20 atoms, 36 k-points): 12 s (bands at 15 k-points) and 16 s (bands at 20 k-points) on 4 vCPUs (AMD EPYC).", "Together these used 21 vCPU-minutes."]}}